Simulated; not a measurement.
{"formula": "Sr2MnTeO6", "space_group": "I4/m", "property": "electric field gradients and quadrupole couplings", "method": {"name": "r²SCAN+U (U = 1.7 eV on Mn)", "program": "dft", "known_error": "In our tests on 74 crystals, none a known magnet or with a U, 83 quadrupole couplings lay typically 10% from the measured ones, but small ones can be far off, and in four salts with nearly degenerate d orbitals Fe's Mössbauer splittings were mostly 1.6 to 3 times too large."}, "notes": ["The gradients are for atoms at rest. Vzz is the tensor's principal value of largest size. A coupling is the size of eQVzz/h, for the isotope's tabulated quadrupole moment Q (Stone, IAEA, INDC(NDS)-0833, 2021). A site's number counts its element's sites in the structure's order.", "Spin–orbit coupling is left out, which can move the gradients at and beside Te. In our tests it moved some heavy elements' by next to nothing, and Bi's in Bi₂Se₃ by over half.", "The gradients are those of the magnetic state, whose order, uneven filling of the orbitals or slight distortion can give a site a gradient or an asymmetry that the structure's symmetry forbids. Where it makes a site's atoms differ, the largest is given. An NQR line leaves out the hyperfine field of that order, which would split it.", "The remaining notes are on the crystal's structure and ground state.", "In our tests on oxides of divalent Mn or Ni, the gap in r²SCAN with a U was mostly too narrow, by up to 1.8 eV.", "r²SCAN+U can choose the wrong magnetic order, or give one to a crystal that really has none."], "values": {"sites": {"Sr": {"Vzz_1e21_V_per_m2": -5.08, "asymmetry": 0.0, "isotope": "87Sr", "quadrupole_coupling_size_MHz": 37.4, "highest_NQR_line_MHz": 6.24}, "Mn": {"Vzz_1e21_V_per_m2": 0.73, "asymmetry": 0.0, "Vzz_axis": "along c (towards a neighbouring O)", "isotope": "55Mn", "quadrupole_coupling_size_MHz": 5.86, "highest_NQR_line_MHz": 1.76}, "Te": {"Vzz_1e21_V_per_m2": 0.88, "asymmetry": 0.0}, "O1": {"Vzz_1e21_V_per_m2": 10.8, "asymmetry": 0.0, "isotope": "17O", "quadrupole_coupling_size_MHz": 6.7, "highest_NQR_line_MHz": 2.01}, "O2": {"Vzz_1e21_V_per_m2": 11.0, "asymmetry": 0.04, "isotope": "17O", "quadrupole_coupling_size_MHz": 6.84, "highest_NQR_line_MHz": 2.05}}}, "structure": {"cell": {"a": 5.651, "c": 8.146}, "sites": [["Sr", "4d", 0, 0.5, 0.25], ["Mn", "2a", 0, 0, 0], ["Te", "2b", 0, 0, 0.5], ["O", "4e", 0, 0, 0.2627], ["O", "8h", 0.2168, 0.3093, 0]], "relaxed_in": "r²SCAN+U (U = 1.7 eV on Mn)", "starting_structure": "a calculated one from the Open Quantum Materials Database"}, "ground_state": {"method": "r²SCAN+U", "program": "dft", "energy_above_hull_meV_per_atom": 0, "magnetic_order": "antiferromagnetic"}, "notes_on_the_results": {"notes": ["By Löwdin's projections, Mn's d orbitals hold 5.22 electrons, and dxy + dx²−y² − (dxz + dyz)/2 − dz² is 0.00, with z along the axis of Vzz. These counts move charge from anions to cations, so they compare only between sites with like neighbours, and to about 0.03 electron. A positive imbalance makes Vzz more positive, but uneven p orbitals, which aren't counted, often outweigh it."]}, "run_times": {"this_property": ["r²SCAN+U single point with electric field gradients (20 atoms, 150 k-points, spin-polarised): 18 s on 16 vCPUs (AMD EPYC).", "r²SCAN+U single point (20 atoms, 150 k-points, spin-polarised): 21 s on 16 vCPUs (AMD EPYC).", "Together these used 10 vCPU-minutes."]}}